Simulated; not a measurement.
{"formula": "K2Na2IO6", "space_group": "C2/m", "property": "band gap", "method": {"name": "HSE06, without phonons or spin–orbit coupling, but for the values that name the coupling", "program": "dft", "known_error": "We have no test on such magnets, and in our tests on 44 magnetic insulators of 3d metals HSE06 missed the measured gap by 0.7 eV on average."}, "notes": ["The least direct gap is taken within one spin.", "That is with the moments along c, and is only an estimate, since a magnet's band edges may be other states in the two methods.", "Coordinates of k are in the reciprocal axes of the conventional cell.", "The remaining notes are on the crystal's structure and ground state.", "r²SCAN can choose the wrong magnetic order, or give one to a crystal that really has none."], "caution": "The crystal's structure or ground state is in some doubt; see the notes after the results.", "values": {"band_gap_eV": 1.16, "gap_type": "indirect", "valence_top_at": "zone-boundary point k = (0.5, 0.5, −0.5)", "conduction_bottom_at": "zone-boundary point k = (0, 0, 0.5)", "least_direct_gap_eV": 1.25, "least_direct_gap_at": "zone-boundary point k = (0.5, 0.5, 0)", "band_gap_with_spin_orbit_eV": 1.16, "sizes_of_the_largest_moments_within_atomic_spheres_μB": {"O": 0.24}}, "structure": {"cell": {"a": 5.973, "b": 9.734, "c": 6.426, "beta": 111.51}, "sites": [["K", "4g", 0, 0.1838, 0], ["Na", "4h", 0, 0.3452, 0.5], ["I", "2c", 0, 0, 0.5], ["O", "4i", 0.1895, 0, 0.324], ["O", "8j", 0.1985, 0.1385, 0.6819]], "relaxed_in": "r²SCAN", "starting_structure": "a calculated one from the Alexandria database"}, "ground_state": {"method": "r²SCAN", "program": "dft", "energy_above_hull_meV_per_atom": 80, "band_gap_eV": 0.14, "band_gap_with_spin_orbit_eV": 0.14, "magnetic_order": "ferromagnetic", "kind_of_order_is_decided_in_this_method": false}, "notes_on_the_results": {"notes": ["Both edges belong to the minority spin.", "Spin–orbit coupling doesn't change the gap in r²SCAN on this structure, and so is taken not to change HSE06's.", "The coupling changes the ground state's gap by at most a third, and on average narrows its direct gaps by under a third of the least one, so the bands are taken not to be inverted by it.", "The remaining notes are on the crystal's structure and ground state.", "The magnetic order is undecided, since the lowest states are too close to rank with confidence.", "The gap depends on the order: in r²SCAN and on the same k-points, another state, with opposed spins and no net moment, has a gap that is 0.06 eV wider."]}, "run_times": {"this_property": ["HSE06 single point with band energies, 2 runs (11 atoms, 45 k-points, bands at 7 k-points, spin-polarised): 39 to 53 s each on 16 vCPUs (Intel Xeon)."]}}